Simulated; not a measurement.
{"material": "amorphous Y₃₈Al₃₄Hf₂₈ oxynitride with 44% N", "nominal_atomic_percent": {"Al": 14.5, "Hf": 11.94, "N": 25.23, "O": 32.11, "Y": 16.21}, "how_its_cells_were_made": "The learned potential PET-MAD-S 1.6 cooled 6 melts of about 102 atoms (starting temperature 4300 to 4500 K) at 95 to 99 K/ps, with its pressure corrected to DFT's, to 45% of their starting temperature, and then to 300 K in a few ps. VASP, in r²SCAN+rVV10 without spin, then relaxed each glass's atoms and volume at 0 K. Springs kept the hot anions from pairing. So fast a quench leaves more disorder than a real glass has, and the composition may really crystallise or unmix.", "cell": "Number 3 of 6. One cell's values scatter about the glass's.", "atoms_in_the_cell": {"Al": 14, "Hf": 13, "N": 26, "O": 32, "Y": 16}, "structure": {"method": "A learned potential's quench, last relaxed in r²SCAN+rVV10 by our DFT code.", "cubic_cell_side_angstrom": 10.979, "positions_angstrom": {"Al": [[2.94, 6.88, 10.35], [6.37, 9.76, 5.93], [5.12, 7.59, 7.66], [1.23, 1.01, 6.03], [10.84, 1.3, 8.76], [5.28, 1.09, 9.6], [6.55, 5.03, 7.13], [6.1, 10.2, 0.96], [7.79, 1.3, 7.39], [8.6, 0.47, 10.16], [0.39, 6.72, 5.31], [6.47, 9.96, 8.93], [5.1, 2.06, 1.33], [5.58, 8.86, 3.56]], "Hf": [[2.59, 2.08, 9.53], [4.26, 2.58, 6.7], [3.03, 5.67, 7.7], [2.65, 4.14, 1.84], [7.05, 6.56, 1.67], [8.36, 1.68, 1.68], [9.94, 4.54, 2.72], [0.46, 9.4, 10.28], [10.22, 7.04, 1.0], [0.34, 7.08, 8.21], [8.63, 9.35, 1.94], [2.43, 7.14, 2.18], [3.02, 8.65, 5.03]], "N": [[2.66, 2.21, 5.58], [3.78, 7.33, 6.35], [4.07, 1.16, 8.18], [1.19, 8.84, 8.4], [10.1, 7.48, 6.46], [1.74, 5.92, 9.23], [1.77, 0.33, 10.47], [3.47, 5.7, 0.82], [9.49, 2.01, 0.09], [2.32, 8.28, 0.45], [5.03, 0.33, 2.0], [1.35, 7.82, 4.16], [10.65, 9.01, 1.39], [8.72, 3.02, 3.31], [5.18, 10.22, 10.28], [6.88, 5.56, 10.89], [4.28, 6.72, 9.05], [7.82, 10.84, 0.76], [10.08, 10.69, 9.38], [7.06, 0.83, 9.03], [6.53, 8.68, 2.04], [10.39, 7.39, 9.95], [8.9, 6.42, 2.67], [7.86, 10.76, 6.3], [3.99, 7.97, 3.33], [4.41, 2.37, 10.64]], "O": [[0.72, 2.86, 8.95], [9.63, 4.76, 0.68], [10.91, 2.43, 5.69], [5.06, 4.6, 6.19], [7.8, 5.07, 5.86], [6.64, 6.71, 7.6], [2.49, 10.48, 5.7], [5.41, 2.03, 5.13], [6.27, 5.52, 3.31], [5.02, 10.1, 4.75], [6.55, 3.94, 8.5], [9.43, 4.91, 8.78], [1.35, 5.66, 6.45], [4.05, 2.89, 2.53], [0.8, 5.83, 1.7], [1.94, 0.12, 2.63], [2.77, 5.22, 3.61], [8.32, 7.79, 0.52], [1.26, 0.74, 7.77], [0.79, 3.31, 2.76], [9.82, 0.49, 2.69], [10.53, 5.26, 4.63], [9.08, 9.16, 3.89], [10.86, 10.82, 5.54], [6.73, 2.74, 1.13], [9.36, 1.96, 8.01], [1.75, 3.11, 0.31], [5.46, 9.37, 7.5], [7.91, 2.52, 6.08], [6.53, 8.18, 4.99], [7.88, 8.98, 8.75], [3.46, 3.81, 8.28]], "Y": [[4.59, 6.03, 4.5], [9.55, 3.89, 6.79], [2.94, 10.19, 7.97], [3.88, 0.93, 3.94], [0.29, 4.51, 10.23], [0.26, 9.76, 3.57], [1.4, 3.87, 4.85], [9.67, 9.64, 7.28], [6.83, 3.57, 4.4], [8.44, 7.09, 4.83], [8.07, 3.73, 10.21], [9.23, 1.12, 4.82], [0.6, 1.41, 1.33], [8.12, 6.95, 9.42], [3.27, 10.3, 0.82], [4.99, 4.71, 10.16]]}}, "density": {"method": "The volume that VASP's r²SCAN+rVV10 gave after the learned potential's quench.", "known_error": "It was 4% from the measured density (root mean square) in 45 oxide glasses and dense films.", "g_per_cm3": 6.27}, "thermal_conductivity": {"method": "Calculated by the harmonic theory of Allen and Feldman, in r²SCAN+rVV10 without spin, by our plane-wave PAW DFT code. That relaxed the cell's atoms again at its volume, to 0.003 eV/Å, and found its force constants by perturbation theory, at 500 eV and Γ. They were interpolated to 4×4×4 wavevectors, with the long-ranged forces of the Born charges. A mode's diffusivity sums its couplings to the others by the heat flux, and we gave that sum's delta function a Gaussian's standard deviation of 1.2 meV, which is four spacings of the lower half of the modes. The modes have Bose–Einstein statistics, and the structure is frozen at every temperature. Anharmonicity, the long free paths of sound waves, any electrons' heat and a film's interfaces are left out.", "known_error": "It usually reads low, and it failed its check on films. For about 55 bulk oxide glasses at room temperature, it gave a median 0.8 of the measured value, and 0.65 to 1.1 for eight in ten. About a quarter of those were measured as diffusivities, which we multiplied by our own heat capacities. For 19 oxide and nitride films the median was 0.8 too, but that range was 0.5 to 1.6, and it predicted the changes between one laboratory's films no better than assuming none. In–Zn and In–Ga–Zn oxides read 0.45 to 0.75, and no oxide of Hf or Zr could be checked. Other temperatures are nearly unchecked, and the cold values can be much lower still, as Si₃N₄'s was at 100 K.", "at_300_k_w_per_m_k": 0.809, "along_x_y_and_z_at_300_k_w_per_m_k": [0.805, 0.808, 0.816], "by_temperature_w_per_m_k": {"100 K": 0.394, "150 K": 0.547, "200 K": 0.663, "250 K": 0.748, "300 K": 0.809, "400 K": 0.887, "500 K": 0.931, "600 K": 0.958}}, "dielectric_response": {"method": "Perturbation theory in r²SCAN+rVV10 by our DFT code, on a shifted 2×2×2 mesh, with the ions' part from the harmonic modes at Γ. One soft mode can dominate that part in a cell.", "known_error": "These weren't themselves checked against measurements. In 356 oxide cells both constants were a median 2% above those of a method in VASP, whose static constant erred by about 25% against measured oxides. That one was 1.6 to 1.8 times too high for five of nine films with much La or Zr, and only 0.4 to 0.6 of the four highest measured constants, those of Nb₂O₅, SrTa₂O₆, LaLuO₃ and a bismuth borate.", "electronic_dielectric_constant": 4.84, "static_dielectric_constant": 17.4, "mean_born_charges_e": {"Al": 2.71, "Hf": 4.26, "N": -2.9, "O": -2.46, "Y": 3.8}}, "run_times": ["r²SCAN+rVV10 relaxation, perturbation theory with a field and Allen–Feldman sums in our DFT code (101 atoms): 604 s on 16 vCPUs (AMD EPYC)."]}